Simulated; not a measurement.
{"step": "WI3* → WI2* + I*", "face": "tetragonal WSi₂(112)", "about": "Part of a network of reactions for the thermal atomic layer deposition of WSi2 on itself. The slab was cut from the crystal at rev-vdW-DF2's lattice (a = 3.226, c = 7.858 Å), and is 8.4 Å thick, with its lowest 57% of atoms held and Si outermost. In rev-vdW-DF2 it had the lowest surface energy of 19 endings of 9 low-index faces that aren't polar, each in its smallest cell, at chemical potentials midway between those of the film's equilibria with its two neighbouring solids. In rev-vdW-DF2's tests of this slab with Cl, CO and an adatom, a finer k-mesh than the energies' moved an energy of adsorption by up to 0.005 eV (0.3%), a wider cell (where the site was the same) by 0.04 eV (2.4%), and more held layers by 0.09 eV (5.5%), where the percentages are of those energies' mean size. Its outer atoms shift off their symmetric places, in patterns that lie within 0.02 eV a cell of one another. The film is taken to be this form of the crystal, though it may grow in another, or be amorphous.", "method": "Plane-wave PAW DFT in our DFT code. rev-vdW-DF2 made the structures and vibrations, from starts that learned potentials proposed, and r²SCAN+rVV10, optB88-vdW and RPBE are single points on those structures. optB88-vdW is close kin to rev-vdW-DF2, so their agreement shows little, and RPBE has no dispersion, so it binds large fragments too weakly. A star marks what is adsorbed. Each fragment is alone in its cell on a clean face, where a film that grows is crowded and rough. Energies are electronic, with no zero-point energy unless they say so. The slab is W24Si60, with its lowest 48 atoms held, in a cell of 1.24 nm² by 25 Å, with a dipole correction. Its k-mesh is 2×2 shifted for structures and 3×3 for energies, which are extrapolated from a Gaussian smearing of 0.2 eV. Each energy had a search for lower electronic states. rev-vdW-DF2's also tested for a magnet, and the other methods have spin only where it found one. Wavenumbers are with the slab held still, so by the reduced mass the stretch of a bond to one of its atoms is too low, by up to about half where that atom is much the lighter. Reactants and products are each at their lowest found, and apart, from runs that aren't among those timed here. Atoms count as bonded within 1.22 times the sum of their covalent radii plus 0.1 Å, and hollows of different stacking aren't told apart.", "search": "The learned potential PET-MAD began 18 scans and 40 guesses with the bonds half made, and refined the lowest, which it also tried at 24 other places. Another learned potential climbed from 32 copies of the lowest tops. DFT tried 2 of the lowest paths, and a lower one may exist. Moves between sites and conformers are taken to be faster than the step. One calculator jumped between all these structures, which is the likely cause of any warning on its trajectory's energy.", "known_errors": ["Against 15 barriers of small molecules on Ru, Rh, Ir and NiAl, derived from measurements (three are those of functionals that match molecular beams, one of them RPBE), the mean absolute error was 0.41 eV (46% of the mean size) in rev-vdW-DF2, 0.50 (55%) in r²SCAN+rVV10, 0.35 (39%) in optB88-vdW and 0.16 (18%) in RPBE. On average rev-vdW-DF2 put the 7 from the gas 0.56 eV (77%) too low, the 5 splittings on the surface 0.29 eV (31%) too low and the 3 recombinations 0.28 eV (22%) too high. In rev-vdW-DF2, 29 differences between them of over 0.2 eV (0.87 on average) were 58% off, and 86% had the right sign. So rev-vdW-DF2 missed our pass mark (0.2 eV and 25%, with differences under 50% off and 85% right in sign). RPBE met it. Trends between faces are barely tested. No measured case had a halogen, a precursor or a large ligand, or was on Mo or a silicide.", "In all 26 whole reactions that were checked against tabulated enthalpies (of metal halides, carbonyls and RuO₄), all four methods put the way from the gaseous precursor to the film too far uphill, by a mean 1.6 to 1.9 eV a molecule (47% to 57% of the mean size). Their spread doesn't show this error, and how it's shared among the steps is unknown.", "A random 162 steps were searched again on PET-MAD alone, about three times as hard and from another seed. In rev-vdW-DF2 its top was over 0.1 eV lower (about 14% of a typical barrier) in 24, and that much higher in 11. Only 10 of the lower ones were converged saddles that lead to the products, and those were at most 0.5 eV lower.", "As a test of the program alone, VASP made r²SCAN+rVV10 single points on the same structures for 1099 steps of smaller fragments without spin. Its barriers differed from our DFT code's by a mean 0.004 eV (0.6% of their mean size), and by at most 0.03."], "outcome": "The top is a saddle that was converged on DFT's forces, with a negative curvature along its mode. DFT relaxations from its two sides gave the structures before and after it. Those could stop at 0.05 eV/Å, so either may be a shelf and no true minimum.", "top_above_the_reactants_eV": {"rev-vdW-DF2": 0.06, "r²SCAN+rVV10": 0.03, "optB88-vdW": 0.05, "RPBE": 0.0, "range": "0.06 eV, of values near zero (0.03 eV without RPBE)"}, "reaction_energy_eV": {"rev-vdW-DF2": -0.16, "r²SCAN+rVV10": -0.27, "optB88-vdW": -0.19, "RPBE": -0.36, "range": "0.20 eV, 82% of their mean size (0.11 eV without RPBE)", "signs": "agree"}, "rates": {"about": "By transition-state theory, at kT/h over the highest in free energy of the top and the two sides, with no tunnelling, diffusion or count of equivalent paths. Where two fragments meet, a constant is per site, and is to be multiplied by both coverages. The adsorbate's atoms vibrate harmonically on a rigid slab, with imaginary modes and those under 50 cm⁻¹ raised to that, which understates the entropy of what is loosely bound.", "°C": [200, 300, 400], "forward": {"rev-vdW-DF2_zero_point_change_to_the_top_eV": 0.0, "rev-vdW-DF2_prefactor_over_the_top_at_300_°C_per_s": "1.8e+12", "log10_rate_constant_per_s": {"rev-vdW-DF2": [11.6, 11.7, 11.8], "r²SCAN+rVV10": [12.0, 12.0, 12.1], "optB88-vdW": [11.8, 11.9, 11.9], "RPBE": [12.3, 12.3, 12.3], "range": [0.7, 0.6, 0.5], "range_without_RPBE": [0.4, 0.3, 0.3]}}, "backward": {"rev-vdW-DF2_zero_point_change_to_the_top_eV": 0.0, "rev-vdW-DF2_prefactor_over_the_top_at_300_°C_per_s": "1.4e+12", "log10_rate_constant_per_s": {"rev-vdW-DF2": [9.8, 10.3, 10.5], "r²SCAN+rVV10": [9.0, 9.5, 9.9], "optB88-vdW": [9.7, 10.1, 10.4], "RPBE": [8.3, 9.0, 9.4], "range": [1.5, 1.3, 1.1], "range_without_RPBE": [0.8, 0.8, 0.6]}}}, "in_rev-vdW-DF2": {"apart": {"WI3*": "W to 5 Si and 2 W; I to 1 Si (×3)", "WI2*": "W to 5 Si and 2 W; I to 1 Si (×2)", "I*": "I to 1 Si"}, "along_the_path": {"before": {"eV_against_the_top_on_the_structures_mesh": -0.05, "parting_W1–I3_Å": 2.89, "bonded": "W to 5 Si and 2 W; I to 1 Si (×3)"}, "top": {"eV_against_the_top_on_the_structures_mesh": 0.0, "parting_W1–I3_Å": 3.46, "bonded": "W to 5 Si and 2 W; I to 1 Si (×3)"}, "after": {"eV_against_the_top_on_the_structures_mesh": -0.16, "parting_W1–I3_Å": 4.8, "bonded": "W to 5 Si and 2 W; I to 1 Si (×3)"}}, "at_the_top": {"bonds_to_the_slab_Å": {"W1–Si(s)": [2.5, 2.5, 2.52, 2.52, 2.58], "W1–W(s)": [3.18, 3.28], "I2–Si(s)": [2.65], "I3–Si(s)": [2.68], "I4–Si(s)": [2.63]}, "own_bonds_Å": {"W1–I2": 2.91, "W1–I4": 2.94}, "bader_charge_e": -0.85, "bader_charges_e": {"W1": 0.27, "I2": -0.38, "I3": -0.37, "I4": -0.37}, "work_function_eV": {"clean": 4.63, "with_it": 4.8}, "d_band_centre_of_the_bonded_atoms_when_clean_eV": -0.31, "largest_move_of_a_slab_atom_Å": 0.42, "wavenumbers_cm-1": "27i 28 35 46 60 73 106 107 111 140 149 179", "structure_Å": "W1 0.00 0.00 0.72; I2 -1.90 1.03 2.68; I3 2.75 1.14 2.50; I4 0.53 -2.16 2.64; Si(s) -0.06 0.04 -1.80; W(s) 2.40 -0.72 -1.24; W(s) -0.86 2.51 -1.21; Si(s) -1.65 -1.58 -0.47; Si(s) 1.48 1.63 -0.47; Si(s) 0.78 -2.27 0.03; Si(s) -2.29 0.82 0.07; Si(s) 3.86 1.08 0.06"}}, "run_times": ["a search for a fragment's poses with the learned potential PET-MAD (88 atoms): 986 s on 16 vCPUs (Intel Xeon).", "a search for a step's saddles with the learned potential PET-MAD (88 atoms): 988 s on 16 vCPUs (AMD EPYC).", "rev-vdW-DF2 search for a saddle and its ends in our DFT code, with the learned potential PET-MAD choosing the steps (88 atoms): 1,250 s on 16 vCPUs (Intel Xeon).", "rev-vdW-DF2 relaxation of a slab in our DFT code (84 atoms): 26 s on 16 vCPUs (AMD EPYC).", "rev-vdW-DF2 single point on a slab in our DFT code, with a search for lower electronic states, 3 runs (84 to 88 atoms): 16 to 716 s each on 16 vCPUs (AMD EPYC, Intel Xeon).", "r²SCAN+rVV10 single point on a slab in our DFT code, with a search for lower electronic states, 2 runs (84 to 88 atoms): 82 to 101 s each on 16 vCPUs (AMD EPYC).", "optB88-vdW single point on a slab in our DFT code, with a search for lower electronic states, 2 runs (84 to 88 atoms): 29 to 76 s each on 16 vCPUs (AMD EPYC, Intel Xeon).", "RPBE single point on a slab in our DFT code, with a search for lower electronic states, 2 runs (84 to 88 atoms): 19 to 124 s each on 16 vCPUs (AMD EPYC, Intel Xeon).", "searches for saddles and their ends with a learned potential, and not DFT (88 atoms): 20 s on one shared H100.", "rev-vdW-DF2 force constants of an adsorbate by finite differences in our DFT code (88 atoms): 478 s on 16 vCPUs (Intel Xeon)."]}